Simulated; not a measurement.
{"material": "Hf0.25Zr0.75O2 with uncompensated vacancies on 3.12% of the O sites, stress-free", "wanted": "its permittivity, stiffness and piezoelectric constants", "series": ["Hf0.25Zr0.75O2 with n uncompensated anion vacancies, in a cell of 32 formula units, stress-free: the number n changes", "Fluorite oxides with 2 uncompensated anion vacancies, in a cell of 32 formula units, stress-free: the host changes"], "method": "Plane-wave PAW DFT in our DFT code, at 0 K, in a neutral periodic cell of 32 formula units, Zr24Hf8O62, with a smooth cutoff centred at 570 eV (510 in HSE06). Structures were searched with the learned potential PET-MAD, and relaxed on the forces of r²SCAN+rVV10. The cations are in one fixed quasi-random arrangement. Vacancies and guest anions are on the lowest sites that a search of each stress-free phase found. The search for the tetragonal phase leans against forms in which Hf and Zr lose their eighth bond, so such a form can lie lower. The cell's edges are relaxed and its angles held, but for the monoclinic one. Values in r²SCAN, PBEsol, LDA and HSE06 are each relaxed again in that functional, on its own lattice. Gaps are between the last filled and the first empty level on four k-points that include Γ, after a search for lower electronic states. Optical permittivities and Born charges are by perturbation theory, on k-points that our DFT code refines. The ions' harmonic response, the stiffness and the Berry phases are by finite differences on the k-point (¼, ¼, ¼), and in HSE06 on those four points.", "definitions": "Permittivities are relative and at fixed strain, stiffnesses are at fixed field, and piezoelectric constants are the proper ones. All are those of one domain, with no part from moving walls, hopping defects or a change of phase. Axes 1, 2 and 3 are x, y and z, which lie along or near each cell's a, b and c. In the polar phase a is the long axis, and c points along the polarisation as counted from the fluorite structure. The tetragonal phase has a cell like the fluorite's, and its fourfold axis is that of its largest shift, which is usually a. d33f is along c, with the plane across it clamped. A mean is a third of the trace. The effective polar frequency is that at which one vibration with all the Born charges' strength would give the ions' part of the permittivity. The shifts are means along axis 3, for a field or a strain along it, and linearity is tested only there. Coordinations are Hoppe's effective ones.", "known_errors": ["Mean errors of r²SCAN+rVV10 against measurements at room temperature, with marks that were set beforehand: monoclinic and polar fluorites' static permittivity, 17% on 4 values (mark 25%); bulk yttria-stabilised zirconia's static permittivity, 21% on 4 values (mark 20%) and 44% on 1 change with doping, which misses; doped tetragonal and cubic films' static permittivity, 41% on 6 values (mark 25%), which misses; yttria-stabilised zirconia's optical permittivity, 9% on 1 value (mark 10%).", "For HfO2 and its alloys alone, the sizes were off by these amounts: static permittivity −31 to +145% (8 values).", "For ZrO2 and its alloys alone, the sizes were off by these amounts: static permittivity −11 to +27% (6 values); optical permittivity +9% (1 value).", "Laboratories differ by up to about half on these permittivities. Stiffnesses, piezoelectric constants, strained films and uncompensated vacancies weren't checked against measurements.", "Against denser k-meshes, in one or two doped cells, the semilocal permittivities, stiffnesses and e33 moved by 0.2% at most, and the shears' e by under 2%, but the one k-point splits tetragonal HfO2's two equal principal values by up to 6%.", "In 16 polar cells VASP, along our DFT code's patterns of shifts, differed on average by 2.9% in the ions' part of ε33, 3.7% in e33 and 0.6% in C33.", "In 3 doped hafnias, the standard deviation between two or three quasi-random arrangements was 0 to 2% in the monoclinic phase's mean static permittivity, 1 to 5% in the polar one's, 18 to 39% in the tetragonal one's and 7 to 43% in e33.", "In 5 doped zirconias, the standard deviation between two or three quasi-random arrangements was 0 to 1% in the monoclinic phase's mean static permittivity, 1 to 10% in the polar one's, 2 to 7% in the tetragonal one's and 3 to 32% in e33."], "phases": {"polar orthorhombic (Pca2₁)": {"mean_static_permittivity": {"r²SCAN+rVV10": 24.0, "r²SCAN": 24.7, "PBEsol": 25.3, "LDA": 23.7, "HSE06": 23.6}, "static_permittivity_11_22_33": {"r²SCAN+rVV10": [21.1, 25.7, 25.2], "r²SCAN": [21.5, 26.6, 25.9], "PBEsol": [22.4, 27.5, 25.8], "LDA": [21.2, 25.8, 24.2], "HSE06": [20.5, 25.4, 25.0]}, "mean_optical_permittivity": {"r²SCAN+rVV10": 5.41, "r²SCAN": 5.39, "PBEsol": 5.97, "LDA": 5.98, "HSE06": 4.98}, "e33_C_per_m2": {"r²SCAN+rVV10": -1.94, "r²SCAN": -1.74, "PBEsol": -1.83, "LDA": -2.07, "HSE06": -1.66}, "e31_C_per_m2": {"r²SCAN+rVV10": -1.48, "r²SCAN": -1.69, "PBEsol": -1.38, "LDA": -1.12, "HSE06": -1.76}, "e32_C_per_m2": {"r²SCAN+rVV10": -1.72, "r²SCAN": -1.7, "PBEsol": -1.62, "LDA": -1.57, "HSE06": -1.63}, "e15_C_per_m2": {"r²SCAN+rVV10": -0.23, "r²SCAN": -0.28, "PBEsol": -0.23, "LDA": -0.18, "HSE06": -0.29}, "e24_C_per_m2": {"r²SCAN+rVV10": 0.69, "r²SCAN": 0.69, "PBEsol": 0.74, "LDA": 0.75, "HSE06": 0.61}, "d33_pm_per_V": {"r²SCAN+rVV10": -4.2, "r²SCAN": -3.3, "PBEsol": -4.1, "LDA": -5.2, "HSE06": -2.9}, "d31_pm_per_V": {"r²SCAN+rVV10": -1.7, "r²SCAN": -2.8, "PBEsol": -1.5, "LDA": -0.2, "HSE06": -3.3}, "d32_pm_per_V": {"r²SCAN+rVV10": -2.5, "r²SCAN": -2.4, "PBEsol": -2.5, "LDA": -2.3, "HSE06": -2.1}, "d15_pm_per_V": {"r²SCAN+rVV10": -2.6, "r²SCAN": -3.2, "PBEsol": -2.7, "LDA": -1.9, "HSE06": -3.4}, "d24_pm_per_V": {"r²SCAN+rVV10": 7.7, "r²SCAN": 7.9, "PBEsol": 8.9, "LDA": 8.5, "HSE06": 6.7}, "d33f_pm_per_V": {"r²SCAN+rVV10": -5.63, "r²SCAN": -4.95, "PBEsol": -5.52, "LDA": -6.17, "HSE06": -4.5}, "C11_C22_C33_GPa": {"r²SCAN+rVV10": [377, 378, 345], "r²SCAN": [359, 378, 353], "PBEsol": [365, 363, 332], "LDA": [397, 380, 336], "HSE06": [358, 392, 369]}, "C23_C13_C12_GPa": {"r²SCAN+rVV10": [120, 110, 151], "r²SCAN": [120, 104, 141], "PBEsol": [119, 112, 149], "LDA": [125, 126, 168], "HSE06": [124, 102, 139]}, "C44_C55_C66_GPa": {"r²SCAN+rVV10": [89, 92, 130], "r²SCAN": [88, 86, 125], "PBEsol": [83, 87, 124], "LDA": [88, 96, 134], "HSE06": [91, 85, 126]}, "Hill_bulk_and_shear_moduli_GPa": {"r²SCAN+rVV10": [206, 109], "r²SCAN": [202, 106], "PBEsol": [202, 103], "LDA": [215, 108], "HSE06": [205, 109]}, "gap_eV": {"r²SCAN+rVV10": 1.58, "r²SCAN": 1.56, "PBEsol": 1.27, "LDA": 1.25, "HSE06": 2.19}, "lattice_constants_A": {"r²SCAN+rVV10": [5.259, 5.052, 5.054], "r²SCAN": [5.273, 5.063, 5.07], "PBEsol": [5.247, 5.044, 5.044], "LDA": [5.204, 5.008, 5.001], "HSE06": [5.259, 5.053, 5.062]}, "what_explains_them_in_r²SCAN+rVV10": {"volume_per_cation_site_A3": 33.57, "density_g_per_cm3": 7.125, "by_element": {"Hf": {"coordination": 6.7, "bond_A": 2.128, "bader_charge_e": 2.71, "mean_born_charge_e": 5.36, "shift_against_O_pm_per_MV_per_cm": 0.77, "shift_against_O_pm_per_percent_of_strain": -1.32}, "Zr": {"coordination": 6.5, "bond_A": 2.144, "bader_charge_e": 2.59, "mean_born_charge_e": 5.21, "shift_against_O_pm_per_MV_per_cm": 0.84, "shift_against_O_pm_per_percent_of_strain": -1.39}, "O": {"coordination": 3.4, "bond_A": 2.138, "bader_charge_e": -1.35, "mean_born_charge_e": -2.71}}, "largest_shear_stress_that_the_held_shape_leaves_GPa": 0.3, "anions'_mean_polar_shift_A": 0.305, "vacancies'_and_guest_anions'_sites": [{"what": "anion vacancy", "bonded_sites": ["Hf", "Zr", "Zr", "Zr"], "nearest_vacancy_A": 3.5}, {"what": "anion vacancy", "bonded_sites": ["Zr", "Zr", "Zr", "Zr"], "nearest_vacancy_A": 3.5}], "effective_polar_frequency_per_cm": 313, "ions'_part_of_the_permittivity_33": {"linear": 19.9, "between fields of ±1 MV/cm": 19.9}, "with_the_ions_clamped": {"e33_C_per_m2": 0.66, "C33_GPa": 412}, "ions'_part_of_e33_C_per_m2": {"linear": -2.6, "between strains of ±0.5%": -2.6}}}, "tetragonal (P4₂/nmc)": {"mean_static_permittivity": {"r²SCAN+rVV10": 52.4, "r²SCAN": 61.9, "PBEsol": 56.9, "LDA": 44.1, "HSE06": 54.6}, "static_permittivity's_principal_values": {"r²SCAN+rVV10": [18.3, 68.8, 70.0], "r²SCAN": [18.2, 82.4, 85.0], "PBEsol": [19.7, 74.9, 76.2], "LDA": [20.0, 55.9, 56.5], "HSE06": [18.4, 72.1, 73.3]}, "mean_optical_permittivity": {"r²SCAN+rVV10": 5.46, "r²SCAN": 5.42, "PBEsol": 6.03, "LDA": 6.11, "HSE06": 5.05}, "Hill_bulk_and_shear_moduli_GPa": {"r²SCAN+rVV10": [196, 73]}, "gap_eV": {"r²SCAN+rVV10": 1.32, "r²SCAN": 1.34, "PBEsol": 1.02, "LDA": 0.88, "HSE06": 1.96}, "lattice_constants_A": {"r²SCAN+rVV10": [5.185, 5.068, 5.068], "r²SCAN": [5.209, 5.079, 5.079], "PBEsol": [5.164, 5.058, 5.058], "LDA": [5.101, 5.02, 5.02], "HSE06": [5.187, 5.065, 5.065]}, "share_of_Hf_and_Zr_with_eight_bonds_of_those_that_vacancies_allow": {"r²SCAN+rVV10": 1.0, "r²SCAN": 1.0, "PBEsol": 1.0, "LDA": 1.0, "HSE06": 1.0}, "what_explains_them_in_r²SCAN+rVV10": {"volume_per_cation_site_A3": 33.29, "density_g_per_cm3": 7.185, "by_element": {"Hf": {"coordination": 6.5, "bond_A": 2.135, "bader_charge_e": 2.73, "mean_born_charge_e": 5.45, "shift_against_O_pm_per_MV_per_cm": 2.62}, "Zr": {"coordination": 6.5, "bond_A": 2.157, "bader_charge_e": 2.6, "mean_born_charge_e": 5.26, "shift_against_O_pm_per_MV_per_cm": 2.5}, "O": {"coordination": 3.3, "bond_A": 2.15, "bader_charge_e": -1.36, "mean_born_charge_e": -2.74}}, "anions'_mean_tetragonal_shift_along_a_b_c_A": [0.26, 0.0, 0.0], "vacancies'_and_guest_anions'_sites": [{"what": "anion vacancy", "bonded_sites": ["Hf", "Zr", "Zr", "Zr"], "nearest_vacancy_A": 4.4}, {"what": "anion vacancy", "bonded_sites": ["Zr", "Zr", "Zr", "Zr"], "nearest_vacancy_A": 4.4}], "effective_polar_frequency_per_cm": 198, "ions'_part_of_the_permittivity_33": {"linear": 63.2, "between fields of ±1 MV/cm": 62.9}}}, "monoclinic (P2₁/c)": {"mean_static_permittivity": {"r²SCAN+rVV10": 19.4, "r²SCAN": 19.7, "PBEsol": 20.5, "LDA": 19.6, "HSE06": 18.8}, "static_permittivity's_principal_values": {"r²SCAN+rVV10": [15.8, 20.4, 22.1], "r²SCAN": [16.1, 20.6, 22.3], "PBEsol": [16.6, 21.4, 23.4], "LDA": [15.9, 20.6, 22.4], "HSE06": [15.7, 19.4, 21.2]}, "mean_optical_permittivity": {"r²SCAN+rVV10": 5.38, "r²SCAN": 5.34, "PBEsol": 5.98, "LDA": 6.04, "HSE06": 4.91}, "Hill_bulk_and_shear_moduli_GPa": {"r²SCAN+rVV10": [167, 92]}, "gap_eV": {"r²SCAN+rVV10": 1.04, "r²SCAN": 1.04, "PBEsol": 0.68, "LDA": 0.61, "HSE06": 1.64}, "lattice_constants_A": {"r²SCAN+rVV10": [5.273, 5.116, 5.218], "r²SCAN": [5.314, 5.141, 5.211], "PBEsol": [5.283, 5.118, 5.199], "LDA": [5.221, 5.071, 5.172], "HSE06": [5.31, 5.141, 5.189]}, "what_explains_them_in_r²SCAN+rVV10": {"angles_deg": [90.0, 90.0, 99.1], "volume_per_cation_site_A3": 34.75, "density_g_per_cm3": 6.884, "by_element": {"Hf": {"coordination": 6.8, "bond_A": 2.13, "bader_charge_e": 2.72, "mean_born_charge_e": 5.36, "shift_against_O_pm_per_MV_per_cm": 0.53}, "Zr": {"coordination": 6.5, "bond_A": 2.139, "bader_charge_e": 2.58, "mean_born_charge_e": 5.1, "shift_against_O_pm_per_MV_per_cm": 0.53}, "O": {"coordination": 3.4, "bond_A": 2.137, "bader_charge_e": -1.35, "mean_born_charge_e": -2.67}}, "largest_shear_stress_that_the_held_shape_leaves_GPa": 0.2, "vacancies'_and_guest_anions'_sites": [{"what": "anion vacancy", "bonded_sites": ["Zr", "Zr", "Zr", "Zr"], "nearest_vacancy_A": 4.3}, {"what": "anion vacancy", "bonded_sites": ["Zr", "Zr", "Zr"], "nearest_vacancy_A": 4.3}], "effective_polar_frequency_per_cm": 354, "ions'_part_of_the_permittivity_33": {"linear": 14.8, "between fields of ±1 MV/cm": 14.8}}}}, "changes": {"from": "Hf0.25Zr0.75O2, stress-free", "the polar phase's mean static permittivity": {"r²SCAN+rVV10": 0.1, "r²SCAN": 0.0, "PBEsol": 0.0, "LDA": 0.1, "HSE06": -0.1, "methods_agree_on_the_sign": "too close to tell"}, "the polar phase's e33, in C/m²": {"r²SCAN+rVV10": -0.35, "r²SCAN": -0.31, "PBEsol": -0.33, "LDA": -0.38, "HSE06": -0.28, "methods_agree_on_the_sign": "yes"}, "the polar phase's d33 with its plane clamped, in pm/V": {"r²SCAN+rVV10": -1.48, "r²SCAN": -1.26, "PBEsol": -1.47, "LDA": -1.72, "HSE06": -1.07, "methods_agree_on_the_sign": "yes"}, "the tetragonal phase's mean static permittivity": {"r²SCAN+rVV10": -1.1, "r²SCAN": -3.3, "PBEsol": 0.3, "LDA": 1.3, "HSE06": -2.3, "methods_agree_on_the_sign": "no"}, "the monoclinic phase's mean static permittivity": {"r²SCAN+rVV10": 0.3, "r²SCAN": 0.2, "PBEsol": 0.5, "LDA": 0.6, "HSE06": 0.1, "methods_agree_on_the_sign": "too close to tell"}}, "r²SCAN+rVV10_structure_of_the_polar_phase": {"cell_A": [[10.519, 0.0, 0.0], [0.0, 10.104, 0.0], [0.0, 0.0, 10.108]], "fractional_positions": {"Hf": "0.9835 0.9899 0.0006; 0.0162 0.7583 0.2501; 0.7320 0.2559 0.4974; 0.5172 0.7604 0.7501; 0.5158 0.7582 0.2490; 0.4832 0.4917 0.9996; 0.2656 0.9905 0.2491; 0.2340 0.7595 0.0013", "Zr": "0.9850 0.9928 0.5004; 0.0161 0.7593 0.7507; 0.9858 0.4912 0.9998; 0.9860 0.4907 0.5047; 0.0114 0.2616 0.7525; 0.0164 0.2569 0.2507; 0.7668 0.9913 0.7517; 0.7656 0.9898 0.2493; 0.7341 0.7568 0.0000; 0.7350 0.7580 0.5003; 0.7663 0.4921 0.7481; 0.7671 0.4908 0.2516; 0.7334 0.2586 0.0001; 0.4839 0.9902 0.0012; 0.4842 0.9904 0.4992; 0.4853 0.4920 0.4981; 0.5160 0.2584 0.7497; 0.5140 0.2589 0.2490; 0.2655 0.9926 0.7513; 0.2341 0.7603 0.4992; 0.2688 0.4953 0.7485; 0.2656 0.4919 0.2484; 0.2325 0.2566 0.9973; 0.2333 0.2590 0.5014", "O": "0.8682 0.8540 0.8757; 0.8829 0.8557 0.6247; 0.8674 0.8546 0.3744; 0.8838 0.8539 0.1251; 0.9395 0.5859 0.8150; 0.8160 0.5856 0.5656; 0.9334 0.5892 0.3143; 0.8142 0.5855 0.0637; 0.8674 0.3535 0.8679; 0.8678 0.3541 0.3827; 0.8830 0.3534 0.1251; 0.9358 0.0862 0.8196; 0.8174 0.0932 0.5710; 0.9337 0.0887 0.3170; 0.8151 0.0871 0.0661; 0.6163 0.8951 0.8747; 0.6336 0.8944 0.6244; 0.6165 0.8924 0.3744; 0.6321 0.8929 0.1253; 0.6870 0.6652 0.8153; 0.5662 0.6596 0.5702; 0.6826 0.6597 0.3175; 0.5649 0.6599 0.0685; 0.6146 0.3949 0.8748; 0.6399 0.3900 0.6238; 0.6168 0.3934 0.3741; 0.6323 0.3952 0.1240; 0.6837 0.1606 0.8182; 0.5647 0.1601 0.5670; 0.6845 0.1600 0.3173; 0.5657 0.1606 0.0674; 0.3671 0.8539 0.8749; 0.3839 0.8553 0.6253; 0.3670 0.8550 0.3732; 0.3822 0.8531 0.1253; 0.4378 0.5911 0.8180; 0.3151 0.5892 0.5647; 0.4338 0.5895 0.3172; 0.3167 0.5904 0.0669; 0.3617 0.3599 0.8743; 0.3853 0.3567 0.6235; 0.3664 0.3552 0.3736; 0.3834 0.3557 0.1231; 0.4336 0.0905 0.8193; 0.3151 0.0893 0.5671; 0.4343 0.0874 0.3153; 0.3139 0.0853 0.0669; 0.1182 0.8954 0.8764; 0.1334 0.8970 0.6253; 0.1172 0.8956 0.3739; 0.1329 0.8941 0.1254; 0.1838 0.6589 0.8229; 0.0662 0.6642 0.5681; 0.1838 0.6618 0.3163; 0.0657 0.6618 0.0684; 0.1300 0.3964 0.6324; 0.1181 0.3950 0.3733; 0.1331 0.3963 0.1155; 0.1848 0.1661 0.8131; 0.0632 0.1655 0.5619; 0.1856 0.1605 0.3162; 0.0653 0.1579 0.0690"}}, "run_times": ["one phase's search with PET-MAD, and its r²SCAN+rVV10 relaxations in our DFT code, 3 runs (96 atoms): 59 to 86 s each on 4 vCPUs (AMD EPYC).", "r²SCAN+rVV10 single points in our DFT code with a vacancy on each distinct site, and relaxations with steps from PET-MAD, 6 runs (94 to 95 atoms): 2,200 to 2,633 s each on 4 vCPUs (AMD EPYC).", "r²SCAN+rVV10 relaxations and responses to fields and strains, for 3 phases, in our DFT code (94 atoms): 261 s on one H200.", "the phases relaxed again in r²SCAN, in our DFT code, with steps from PET-MAD (94 atoms): 780 s on 4 vCPUs (AMD EPYC).", "r²SCAN relaxations and responses to fields and strains, for 3 phases, in our DFT code (94 atoms): 124 s on one H100.", "the phases relaxed again in PBEsol, in our DFT code, with steps from PET-MAD (94 atoms): 386 s on 4 vCPUs (AMD EPYC).", "PBEsol relaxations and responses to fields and strains, for 3 phases, in our DFT code (94 atoms): 104 s on one H200.", "the phases relaxed again in LDA, in our DFT code, with steps from PET-MAD (94 atoms): 545 s on 4 vCPUs (AMD EPYC).", "LDA relaxations and responses to fields and strains, for 3 phases, in our DFT code (94 atoms): 88 s on one H100.", "HSE06 relaxations and responses to fields and strains, for 3 phases, in our DFT code (94 atoms): 498 s on one H200."]}